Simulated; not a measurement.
{"formula": "Ba3Pu2MoO9", "space_group": "Pc", "property": "orbital make-up of the electronic states", "method": {"name": "r²SCAN+U (U = 1 eV on Pu and 2.7 eV on Mo), with Löwdin's projections of the states", "program": "dft", "known_error": "We haven't tested it with a U on an f shell, and without a U another choice of orbitals often changes a share by 10 to 60% of itself, and typically moves a centre by 0.1 eV, or by 0.3 for an early metal's d and 0.7 for a metal's p."}, "notes": ["The DFT code projects the states on free atoms' orbitals, made orthogonal by Löwdin's method, and our own script averages over energy, so counts and shares are approximate.", "A shell's centre is the mean energy of the middle 80% of its filled states, over all its element's atoms, and its marks are the means around their 10% and 90% points. Its count includes its share of the bonds, so a formally empty shell has one too.", "What a shell has below the lowest energy that is counted, as in the 2s bands of N, O and F, is left out, so its count can be short.", "Energies are from the valence-band top, and states are counted down to −12 eV, or −17 for Ba 5p. A shell may have gaps between its marks, so its centre is a mean and needn't be a level. Weight in a distant band can pull a mark far out, and the centre too.", "The U lowers the filled states of the shell that it acts on and raises the empty ones, so these figures depend on its size.", "In reality the 5f states of Pu are much changed by spin–orbit coupling and by correlation, which are left out, so their figures are only a rough guide.", "The shares of the highest filled and the lowest empty state are means over any states that are degenerate with them. Those within 0.3 eV can differ, since a flatter band nearby can outweigh that state.", "The rest of the states lies in shells that aren't named, such as most elements' outer s, or in no orbital, as between the atoms. Most metals' empty p shells aren't projected on, so their neighbours' counts and shares take in part of that weight.", "The empty d shell of Ba is projected on for the shares, and not for the counts.", "The d shells of Ba and Pu are wide enough to take in part of the neighbours' states, so their weight in the filled states can be too high.", "These states are calculated without spin–orbit coupling, which would split Ba 5p.", "The remaining notes are on the crystal's structure and ground state.", "The gap in r²SCAN+U may be too narrow, but a U on Mo or W can also open a gap in a crystal that is really a metal.", "r²SCAN+U can choose the wrong magnetic order, or give one to a crystal that really has none.", "With a U, an order of the d orbitals can distort a crystal far more than it really does."], "caution": "The crystal's structure or ground state is in some doubt; see the notes after the results.", "values": {"filled_shells": {"Ba 5p": {"electrons_per_atom": 5.9, "centre_eV": -12.45, "lower_mark_eV": -12.7, "upper_mark_eV": -11.7}, "Pu 6d": {"electrons_per_atom": 1.5, "centre_eV": -3.99, "lower_mark_eV": -5.2, "upper_mark_eV": -2.6}, "Pu 5f": {"electrons_per_atom": 4.8, "centre_eV": -1.75, "lower_mark_eV": -3.7, "upper_mark_eV": -0.6}, "Mo 4d": {"electrons_per_atom": 3.7, "centre_eV": -3.69, "lower_mark_eV": -5.4, "upper_mark_eV": -0.2}, "O 2p": {"electrons_per_atom": 4.9, "centre_eV": -3.3, "lower_mark_eV": -4.9, "upper_mark_eV": -1.8}}, "shares_within_0.3_eV_of_the_valence_band_top_percent": {"Mo 4d": 50, "O 2p": 40, "Ba 5d": 3, "Pu 5f": 3, "Pu 6d": 1, "the rest": 3}, "shares_within_0.3_eV_of_the_conduction_band_bottom_percent": {"Pu 5f": 78, "Mo 4d": 10, "O 2p": 7, "Ba 5d": 2, "Pu 6d": 1, "the rest": 2}, "shares_of_the_highest_filled_state_percent": {"Mo 4d": 49, "O 2p": 43, "Pu 5f": 4, "Ba 5d": 2, "the rest": 2}, "shares_of_the_lowest_empty_state_percent": {"Pu 5f": 93, "O 2p": 3, "Mo 4d": 1, "Ba 5d": 1, "the rest": 2}, "other_spins_edge_below_the_valence_band_top_eV": 0.45, "other_spins_edge_above_the_conduction_band_bottom_eV": 0.11, "top_and_bottom_have_opposite_spins": true}, "structure": {"cell": {"a": 7.465, "b": 6.025, "c": 10.583, "beta": 91.15}, "sites": [["Ba", "2a", 0, 0.2454, 0], ["Ba", "2a", 0.3176, 0.2522, 0.6634], ["Ba", "2a", 0.6621, 0.2536, 0.3297], ["Pu", "2a", 0.4846, 0.2504, 0.9975], ["Pu", "2a", 0.8346, 0.2492, 0.6644], ["Mo", "2a", 0.1594, 0.2506, 0.3308], ["O", "2a", 0.0001, 0.2506, 0.4949], ["O", "2a", 0.0239, 0.0163, 0.763], ["O", "2a", 0.2926, 0.4803, 0.8969], ["O", "2a", 0.3182, 0.2492, 0.1664], ["O", "2a", 0.3355, 0.0446, 0.4185], ["O", "2a", 0.6304, 0.458, 0.5701], ["O", "2a", 0.6613, 0.2552, 0.8323], ["O", "2a", 0.6906, 0.0468, 0.0945], ["O", "2a", 0.9804, 0.4531, 0.2416]], "relaxed_in": "r²SCAN+U (U = 1 eV on Pu and 2.7 eV on Mo)", "starting_structure": "a calculated one from the Alexandria database"}, "ground_state": {"method": "r²SCAN+U", "program": "dft", "energy_above_hull_meV_per_atom": 26, "magnetic_order": "ferrimagnetic", "kind_of_order_is_decided_in_this_method": false}, "notes_on_the_results": {"notes": ["The highest energy at which Ba 5p holds most of the states is −12.21 eV, and the next band begins 6.45 eV above that.", "The remaining notes are on the crystal's structure and ground state.", "The crystal's structure is within 0.1 Å of space group P2_1/c.", "The crystal's relaxation began in space group P-3m1 with 15 atoms in the primitive cell, and didn't keep that symmetry.", "The ground state's moments on plutonium are the spins alone, without the orbital moments that spin–orbit coupling brings. The real moments on plutonium, and their order, may be quite different, or they may vanish.", "The magnetic order is undecided, since the lowest states are too close to rank with confidence.", "The gap depends on the order: in r²SCAN+U and on the same k-points, another state, with opposed spins and no net moment, has a gap that is 0.14 eV wider.", "The electrons with a U may settle in several states, and this is the lowest that a search found in this cell."]}, "run_times": {"this_property": ["r²SCAN+U single point with density of states, 2 runs (30 atoms, 48 k-points, 432-point k-mesh for the density of states, spin-polarised): 13 to 18 min each on 16 vCPUs (Intel Xeon).", "Of these, the runs added for the analysis of the shells (methods run: r²SCAN+U) used 4.8 vCPU-hours.", "Of these, the runs added for the analysis of the band edges (methods run: r²SCAN+U) used 3.3 vCPU-hours.", "A calculation may also rest on runs that weren't added for it."]}}